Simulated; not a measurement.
{"formula": "K2Ni3S4", "space_group": "Fddd", "property": "large polarons", "method": {"name": "r²SCAN, by Fröhlich's model and Feynman's solution of it, from the band masses, the Born charges and the vibrations at Γ", "program": "dft", "known_error": "In our tests on six simple semiconductors and halides, the electrons' coupling lay within 20% of the value that follows from measurements in five (listed by Devreese, arXiv:cond-mat/0004497) and was half of it in CuCl (whose measured phonon we took from memory), and holes, edges of d or f bands and compounds of Pb, Bi or Po weren't tested."}, "notes": ["Masses are in electron masses, at the polar phonons' energy from each band edge, and α is the Fröhlich coupling. The model leaves out short-range forces, which can trap a carrier whatever its α.", "Here k is in the reciprocal vectors of the cell that is given."], "caution": "Some of these results are doubtful; see the notes after them.", "structure": {"origin_choice": 2, "cell": {"a": 5.717, "b": 10.016, "c": 26.219}, "sites": [["K", "16g", 0.125, 0.125, 0.5458], ["Ni", "8a", 0.125, 0.125, 0.125], ["Ni", "16g", 0.125, 0.125, 0.3744], ["S", "32h", 0.121, 0.2912, 0.0699]], "relaxed_in": "r²SCAN", "starting_structure": "a measured one from the Crystallography Open Database"}, "values": {"electron_frohlich_coupling": 1.79, "electron_polaron_binding_meV": 30, "electron_polaron_mass_m_e": 1.8, "hole_frohlich_coupling": null, "hole_polaron_binding_meV": null, "hole_polaron_mass_m_e": null, "mean_longitudinal_polar_phonon_meV": 16}, "ground_state": {"method": "r²SCAN", "program": "dft", "energy_above_hull_meV_per_atom": 0, "magnetic_order": "none"}, "notes_on_the_results": {"notes": ["ε∞ is 6.44 and ε₀ is 9.63, and 1/ε∞ − 1/ε₀, as a mean over directions, is 0.0540. The longitudinal polar modes that screen most lie at about 15 meV.", "Electrons, at a point near k = (0.22, 0.65, 0): the conductivity mass is 1.2, and α uses ⟨√m⟩² = 1.3. Summed over the polar modes, α is 1.79, and with a mean phonon of 16 meV the length √(ħ/2mω) is 13.4 Å. The polaron is bound by 29.7 meV, and its mass is 1.8. With the band's anisotropy, the coupling adds to the polaron's mass, to first order, as α = 1.99 would in a round band. By direction and band, the masses run from about 0.72 to 3.2 or more, so one mass stands for them only roughly.", "Holes, at a point near k = (0.66, 0, 0): by our interpolation, one of their bands is flat, or curves the other way, in some direction, so no mass is given, and the model isn't applied.", "Each band within 0.12 eV of an edge is calculated out to 0.4 Å⁻¹ from it, and interpolated smoothly between the calculated directions. The conductivity mass is from the carriers' mean squared speed in those bands, by Boltzmann's weights. Their kT is set to two fifths of the phonons' energy, so that a parabolic band's current would be carried at that energy.", "For the coupling and the range of masses, a band is taken as a parabola in each direction, which understates α and the polaron's mass where it flattens further out. Where it doesn't reach the phonons' energy, the parabola is fitted where it comes nearest to that, and is rough. In the coupling, a split-off band counts by its Boltzmann factor at 300 K, or is left out if it's over 0.04 eV away and flat in some direction. A polaron's mass is the conductivity mass times the factor that Feynman's whole solution gives for the ellipsoid that best fits its band.", "With so narrow a calculated gap, ε∞ and a light band's mass can be far off, and the polarons' values with them.", "The remaining notes are on the crystal's structure and ground state.", "At its size, the gap in r²SCAN is typically 20 to 40% too narrow, by our tests, and can be under half the real one."]}, "run_times": {"this_property": ["r²SCAN DFPT Γ-point phonons, permittivity and Born charges with their ground state (18 atoms, 72 k-points, further k-points of its own for the field's response): 3.1 min on 16 vCPUs (Intel Xeon).", "r²SCAN single point with band energies, 2 runs (18 atoms, 72 k-points): 22 s (bands at 99 k-points) and 31 s (bands at 197 k-points) on 16 vCPUs (Intel Xeon).", "r²SCAN single point with band energies, 3 runs (18 atoms, 72 k-points): from 34 s (bands at 1 k-point) to 36 s (bands at 5 k-points) on 4 vCPUs (Intel Xeon), summing to 1.8 min.", "r²SCAN single point with band energies (18 atoms, 72 k-points, bands at 169 k-points): 93 s on 4 vCPUs (Intel Xeon).", "Together these used 77 vCPU-minutes."]}}